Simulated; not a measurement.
{"formula": "Y2Co7", "space_group": "R-3m", "property": "magnetocrystalline anisotropy and orbital moments", "method": {"name": "r²SCAN with spin–orbit coupling, by second variation with a local stand-in for r²SCAN's exchange–correlation kernel in the spins' response", "program": "dft", "known_error": "On 20 ferromagnetic metals in our tests, given their measured structures and orders, it had the measured easy direction for 15 and the anisotropy constant within a factor of two for 10, but another order can reverse its sign."}, "notes": ["Orbital moments are means over a site's atoms, within atomic spheres, in second variation, and positive where parallel to the atom's spin.", "The anisotropy field is 2K/M, the magnetic hardness is √(K/μ₀M²), and the bound on the energy product is for a coercivity as large as that field.", "The finest k-mesh has 1,600 points, with 145 empty bands and a smearing of 0.1 eV.", "The anisotropy is for 0 K, and includes the dipolar energy. We haven't tested the orbital moments against measurements.", "An element's sites are numbered as they come in the structure.", "The remaining notes are on the crystal's structure and ground state.", "r²SCAN puts the magnetic metals Cr, Fe and Co too low in energy beside many of their compounds, so one that has been made can seem unstable, most of all where that element is among its competing phases.", "r²SCAN can give a metal moments that are too large, or that the real one lacks, and can choose the wrong order."], "caution": "Some of these results are doubtful; see the notes after them.", "structure": {"cell": {"a": 5.018, "c": 35.619}, "sites": [["Y", "6c", 0, 0, 0.3504], ["Y", "6c", 0, 0, 0.4481], ["Co", "3a", 0, 0, 0], ["Co", "6c", 0, 0, 0.1145], ["Co", "6c", 0, 0, 0.2234], ["Co", "9d", 0.5, 0, 0.5], ["Co", "18h", 0.1615, 0.8385, 0.9416]], "relaxed_in": "r²SCAN", "starting_structure": "a calculated one from the Materials Project"}, "values": {"anisotropy_constant_MJ_per_m3": 2.72, "anisotropy_energy_meV_per_magnetic_atom": 0.31, "easy_axis": "c", "direction_is_clear_of_the_k_point_error": true, "anisotropy_field_T": 7.5, "magnetic_hardness_parameter": 2.01, "bound_on_the_energy_product_kJ_per_m3": 168, "spin_magnetisation_T": 0.92, "orbital_moments_μB": {"spins along c": {"Y1": -0.011, "Y2": -0.017, "Co1": 0.086, "Co2": 0.107, "Co3": 0.124, "Co4": 0.097, "Co5": 0.092}, "spins along a": {"Y1": -0.009, "Y2": -0.01, "Co1": 0.084, "Co2": 0.078, "Co3": 0.075, "Co4": 0.082, "Co5": 0.085}}}, "measured": ["Measured on Y2Co7 (phase not stated): saturation moment per atom 0.822 μB."], "ground_state": {"method": "r²SCAN", "program": "dft", "energy_above_hull_meV_per_atom": 35, "magnetic_order": "ferromagnetic"}, "notes_on_the_results": {"notes": ["Spin–orbit coupling is added to the collinear state by second variation. In r²SCAN the spin moments within atomic spheres are Y1 −0.31, Y2 −0.26, Co1 1.62, Co2 1.88, Co3 1.87, Co4 1.85, Co5 1.70 μB. The magnetic atoms are taken to be those of Co1, Co2, Co3, Co4 and Co5.", "The easy axis is c. Spins at right angles to it, along a, cost 0.314 meV per magnetic atom more, so K = 2.72 MJ/m³, to within about 0.10 from the k-points and their smearing.", "In meV per magnetic atom, the energy along a less that along c is made of +0.300 from spin–orbit coupling in second variation and +0.015 from the dipolar fields of every atom's moment (without a sample's shape). Half the change in each element's spin–orbit energy is Y +0.017, Co +0.277. That splits what two elements cause together equally between them, and would add up to the first part if second order were exact.", "The DFT code's own check of how the spins respond is poor here, so second variation may be far off a self-consistent result."]}, "run_times": {"this_property": ["r²SCAN single point with force-theorem magnetic anisotropy, 2 runs (18 atoms, 200 k-points, spin-polarised): 78 s and 7.8 min (1,600-point k-mesh for the non-self-consistent bands) on 16 vCPUs (AMD EPYC).", "pymatgen, Ewald sums of magnetic dipoles: 2 s on 4 vCPUs (AMD EPYC).", "Together these used 2.4 vCPU-hours."]}}